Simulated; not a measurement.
{"formula": "SrCaMnS3", "space_group": "Cmcm", "property": "infrared spectrum", "method": {"name": "r²SCAN, from the harmonic vibrations at Γ and the Born charges, with those charges from Berry phases, and with the electronic permittivity in HSE06", "program": "dft", "known_error": "In our tests of r²SCAN on 200 measured infrared and Raman lines of 41 crystals, half of the frequencies were within 1.6% and nine in ten within 7%, soft ones worst, but no intensity was compared with a measurement; none of those tests was on a magnet."}, "notes": ["By symmetry, the optical modes are 5Ag + 4B1g + B2g + 5B3g, seen in Raman spectra alone; 6B1u + 6B2u + 4B3u, seen in infrared spectra alone; and 2Au, seen in neither.", "Only a few kinds of bond are examined in naming a mode's motion, so it may also stretch others.", "The magnetic order has less symmetry than the atoms, and the modes are averaged over its domains, so any splitting that it causes is left out.", "The lines are at their harmonic, transverse frequencies. Stability away from Γ wasn't calculated. Intensities are areas, averaged over directions and for a mole of the formula as it's written. A relative one has the largest as 100, and is null where symmetry forbids the line. Brackets give the direction of the field that is absorbed. Only the main shares of the kinetic energy are given.", "The remaining notes are on the crystal's structure and ground state.", "r²SCAN can choose the wrong magnetic order, or give one to a crystal that really has none."], "caution": "Some of these results are doubtful; see the notes after them.", "structure": {"cell": {"a": 4.019, "b": 13.203, "c": 10.769}, "sites": [["Sr", "4c", 0, 0.245, 0.25], ["Ca", "4a", 0, 0, 0], ["Mn", "4c", 0, 0.5234, 0.25], ["S", "4c", 0, 0.9209, 0.25], ["S", "8f", 0, 0.3647, 0.58]], "relaxed_in": "r²SCAN", "starting_structure": "a calculated one from the Open Quantum Materials Database"}, "values": {"infrared_active_lines": 16, "strongest_line_cm-1": 231, "its_intensity_km_per_mol": 515, "total_intensity_km_per_mol": 1929, "highest_polar_longitudinal_frequency_cm-1": 349, "lines": [{"frequency_cm-1": 54, "symmetry": "B1u (∥ c)", "relative_intensity": 4, "raman_active": false, "kinetic_energy": "Sr 48%, S 22%, Ca 17%"}, {"frequency_cm-1": 56, "symmetry": "B3g", "relative_intensity": null, "raman_active": true, "kinetic_energy": "Sr 80%, S 15%"}, {"frequency_cm-1": 69, "symmetry": "Ag", "relative_intensity": null, "raman_active": true, "kinetic_energy": "Sr 47%, Mn 31%, S 22%"}, {"frequency_cm-1": 73, "symmetry": "B1g", "relative_intensity": null, "raman_active": true, "kinetic_energy": "Sr 68%, Mn 16%, S 15%"}, {"frequency_cm-1": 112, "symmetry": "Au", "relative_intensity": null, "raman_active": false, "kinetic_energy": "S 57%, Ca 43%"}, {"frequency_cm-1": 114, "symmetry": "B3u (∥ a)", "relative_intensity": 10, "raman_active": false, "kinetic_energy": "Sr 67%"}, {"frequency_cm-1": 121, "symmetry": "B3g", "relative_intensity": null, "raman_active": true, "kinetic_energy": "Mn 59%, S 27%"}, {"frequency_cm-1": 123, "symmetry": "B1u (∥ c)", "relative_intensity": 8, "raman_active": false, "kinetic_energy": "Ca 40%, S 37%, Sr 18%"}, {"frequency_cm-1": 125, "symmetry": "B1g", "relative_intensity": null, "raman_active": true, "kinetic_energy": "Mn 54%, Sr 28%, S 18%"}, {"frequency_cm-1": 141, "symmetry": "B2u (∥ b)", "relative_intensity": 5, "raman_active": false, "kinetic_energy": "Mn 41%, Ca 37%, S 18%"}, {"frequency_cm-1": 146, "symmetry": "B3u (∥ a)", "relative_intensity": 1, "raman_active": false, "kinetic_energy": "S 40%, Mn 39%, Ca 22%"}, {"frequency_cm-1": 147, "symmetry": "B2u (∥ b)", "relative_intensity": 33, "raman_active": false, "kinetic_energy": "Sr 63%, S 20%, Ca 16%"}, {"frequency_cm-1": 150, "symmetry": "Ag", "relative_intensity": null, "raman_active": true, "kinetic_energy": "Sr 52%, Mn 25%, S 22%"}, {"frequency_cm-1": 171, "symmetry": "B1u (∥ c)", "relative_intensity": 2, "raman_active": false, "kinetic_energy": "S 55%, Mn 23%, Ca 19%"}, {"frequency_cm-1": 179, "symmetry": "B2g", "relative_intensity": null, "raman_active": true, "kinetic_energy": "S 100%"}, {"frequency_cm-1": 187, "symmetry": "B3g", "relative_intensity": null, "raman_active": true, "kinetic_energy": "S 99%"}, {"frequency_cm-1": 187, "symmetry": "B1g", "relative_intensity": null, "raman_active": true, "kinetic_energy": "S 94%"}, {"frequency_cm-1": 198, "symmetry": "B2u (∥ b)", "relative_intensity": 4, "raman_active": false, "kinetic_energy": "Ca 69%, S 30%"}, {"frequency_cm-1": 219, "symmetry": "B1u (∥ c)", "relative_intensity": 0, "raman_active": false, "kinetic_energy": "S 62%, Ca 38%"}, {"frequency_cm-1": 221, "symmetry": "Au", "relative_intensity": null, "raman_active": false, "kinetic_energy": "Ca 57%, S 43%"}, {"frequency_cm-1": 224, "symmetry": "B3u (∥ a)", "relative_intensity": 87, "raman_active": false, "kinetic_energy": "Ca 53%, S 45%"}, {"frequency_cm-1": 231, "symmetry": "B1u (∥ c)", "relative_intensity": 100, "raman_active": false, "kinetic_energy": "Ca 63%, S 36%"}, {"frequency_cm-1": 238, "symmetry": "B3g", "relative_intensity": null, "raman_active": true, "kinetic_energy": "S 97%"}, {"frequency_cm-1": 238, "symmetry": "Ag", "relative_intensity": null, "raman_active": true, "kinetic_energy": "S 91%"}, {"frequency_cm-1": 253, "symmetry": "B2u (∥ b)", "relative_intensity": 10, "raman_active": false, "kinetic_energy": "S 92%"}, {"frequency_cm-1": 258, "symmetry": "Ag", "relative_intensity": null, "raman_active": true, "kinetic_energy": "S 92%"}, {"frequency_cm-1": 277, "symmetry": "B2u (∥ b)", "relative_intensity": 38, "raman_active": false, "kinetic_energy": "Ca 53%, S 41%"}, {"frequency_cm-1": 281, "symmetry": "B1g", "relative_intensity": null, "raman_active": true, "kinetic_energy": "S 72%, Mn 28%", "motion": "stretches Mn–S"}, {"frequency_cm-1": 282, "symmetry": "B3u (∥ a)", "relative_intensity": 45, "raman_active": false, "kinetic_energy": "S 72%, Mn 28%", "motion": "stretches Mn–S"}, {"frequency_cm-1": 312, "symmetry": "B1u (∥ c)", "relative_intensity": 14, "raman_active": false, "kinetic_energy": "S 54%, Mn 37%", "motion": "stretches Mn–S"}, {"frequency_cm-1": 314, "symmetry": "Ag", "relative_intensity": null, "raman_active": true, "kinetic_energy": "S 73%, Mn 27%", "motion": "stretches Mn–S"}, {"frequency_cm-1": 329, "symmetry": "B3g", "relative_intensity": null, "raman_active": true, "kinetic_energy": "S 62%, Mn 36%", "motion": "stretches Mn–S"}, {"frequency_cm-1": 330, "symmetry": "B2u (∥ b)", "relative_intensity": 13, "raman_active": false, "kinetic_energy": "S 63%, Mn 28%", "motion": "stretches Mn–S"}]}, "ground_state": {"method": "r²SCAN", "program": "dft", "energy_above_hull_meV_per_atom": 68, "magnetic_order": "antiferromagnetic"}, "notes_on_the_results": {"notes": ["Those differ slightly, which adds to the error of any difference between the runs, and can by itself fail a check.", "The field's k-mesh was a little too coarse. So HSE06's response is corrected by half of the change that PBEsol+U shows from that mesh to a converged one, since HSE06's electronic permittivity changed by about that share in our tests. Uncorrected, the mean electronic permittivity is 4.54. In our tests HSE06's electronic permittivity was 5% below the measured one in MnO, and 7 to 25% below PBEsol+U's in four oxides.", "The second strongest line, at 224 cm⁻¹, is 87% as strong as the strongest, so a small error could make them change places.", "The Born charges, as means over directions and each element's atoms, are 2.64 for Sr, 2.17 for Ca, 1.45 for Mn and −2.09 for S. A line's dipole needn't follow from the mean Born charges, since their principal values run from 1.38 to 2.74 for Ca and from −2.66 to −1.74 for S.", "The remaining notes are on the crystal's structure and ground state.", "Without a U, the gap in r²SCAN of a compound with moments on an open d shell can be several times too narrow."]}, "run_times": {"this_property": ["r²SCAN finite-difference Γ-point phonons with their ground state (24 atoms, 36 k-points, spin-polarised): 4.2 min on 16 vCPUs (AMD EPYC).", "r²SCAN single point with Berry-phase polarisation, 22 runs (24 atoms, 60 k-points, spin-polarised): 17 s to 1.9 min each on 16 vCPUs, summing to 15 min.", "HSE06 single point (24 atoms, 8 k-points, spin-polarised): 31 s on 16 vCPUs (AMD EPYC).", "HSE06 DFPT permittivity and Born charges with their ground state (24 atoms, 8 k-points, spin-polarised): 20 min on 32 vCPUs (AMD EPYC).", "PBEsol+U single point (24 atoms, 20 k-points, spin-polarised): 10 s on 4 vCPUs (AMD EPYC).", "PBEsol+U single point (24 atoms, 72 k-points, spin-polarised): 15 s on 16 vCPUs (Intel Xeon).", "PBEsol+U single point with band energies, 3 runs (24 atoms, 72 k-points, spin-polarised): from 14 s (bands at 21 k-points) to 31 s (bands at 76 k-points) on 16 vCPUs (AMD EPYC), summing to 63 s.", "PBEsol+U DFPT permittivity and Born charges with their ground state (24 atoms, 8 k-points, spin-polarised): 83 s on 16 vCPUs (AMD EPYC).", "PBEsol+U DFPT permittivity and Born charges with their ground state (24 atoms, 36 k-points, further k-points of its own for the field's response, spin-polarised): 4.5 min on 16 vCPUs (Intel Xeon).", "Together these used 18 vCPU-hours."]}}